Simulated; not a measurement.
{"formula": "CsCoAmS3", "space_group": "Cmcm", "property": "electric field gradients and quadrupole couplings", "method": {"name": "r²SCAN+rVV10", "program": "our DFT code", "known_error": "In our tests on 74 crystals, none a known magnet or with a U, 83 quadrupole couplings lay typically 10% from the measured ones, but small ones can be far off, and in four salts with nearly degenerate d orbitals Fe's Mössbauer splittings were mostly 1.6 to 3 times too large."}, "notes": ["The gradients are for atoms at rest. Vzz is the tensor's principal value of largest size. A coupling is the size of eQVzz/h, for the isotope's tabulated quadrupole moment Q (Stone, IAEA, INDC(NDS)-0833, 2021). A site's number counts its element's sites in the structure's order.", "Spin–orbit coupling is left out, which can move the gradients at and beside Am. In our tests it moved some heavy elements' by next to nothing, and Bi's in Bi₂Se₃ by over half.", "The gradients are those of the magnetic state, whose order, uneven filling of the orbitals or slight distortion can give a site a gradient or an asymmetry that the structure's symmetry forbids. Where it makes a site's atoms differ, the largest is given. An NQR line leaves out the hyperfine field of that order, which would split it.", "The remaining notes are on the crystal's structure and ground state.", "Nearly all the compounds of Am from which the hull is built are copies of like elements' compounds, so a missing competing phase is likelier than usual.", "A partly filled 5f shell has several states in r²SCAN, and a calculation can end in one that is up to 0.1 eV per atom above the lowest, with another gap and another ranking of the magnetic orders. In our tests against measurement, r²SCAN bound trivalent americium too weakly, by about 0.8 eV for each Am atom, and tetravalent by 0.4. So it can make americium divalent where it really isn't.", "The ground state's moments on americium are the spins alone, without the orbital moments that spin–orbit coupling brings. In trivalent americium, the usual kind, the orbital moment cancels the spin, so americium may really have no moment.", "r²SCAN puts the filled 5f levels of americium too high and the empty ones too low, which can close a gap.", "Without a U, r²SCAN+rVV10 can turn an insulating sulfide or selenide with moments into a metal, as r²SCAN did GaV₄S₈ in our tests, though most such metals had no gap in HSE06 either.", "r²SCAN+rVV10 can give a metal moments that are too large, or that the real one lacks, and can choose the wrong order."], "caution": "Some of these results are doubtful; see the notes after them.", "values": {"sites": {"Cs": {"Vzz_1e21_V_per_m2": 6.54, "asymmetry": 0.92, "isotope": "133Cs", "quadrupole_coupling_size_MHz": 0.542, "highest_NQR_line_MHz": 0.105}, "Co": {"Vzz_1e21_V_per_m2": 3.16, "asymmetry": 0.88, "Vzz_axis": "along a", "isotope": "59Co", "quadrupole_coupling_size_MHz": 32.1, "highest_NQR_line_MHz": 6.31}, "Am": {"Vzz_1e21_V_per_m2": null}, "S1": {"Vzz_1e21_V_per_m2": 4.82, "asymmetry": 0.49, "isotope": "33S", "quadrupole_coupling_size_MHz": 8.09, "highest_NQR_line_MHz": 4.21}, "S2": {"Vzz_1e21_V_per_m2": 3.7, "asymmetry": 0.29, "isotope": "33S", "quadrupole_coupling_size_MHz": 6.21, "highest_NQR_line_MHz": 3.15}}}, "structure": {"cell": {"a": 3.991, "b": 15.152, "c": 10.565}, "sites": [["Cs", "4c", 0, 0.2638, 0.25], ["Co", "4c", 0, 0.5364, 0.25], ["Am", "4a", 0, 0, 0], ["S", "4c", 0, 0.9509, 0.25], ["S", "8f", 0, 0.3852, 0.5672]], "relaxed_in": "r²SCAN+rVV10", "starting_structure": "a guess, made by putting other elements into another crystal's structure, with its cell estimated from like compounds, by learned potentials and a fit to DFT's volumes"}, "ground_state": {"method": "r²SCAN+rVV10", "program": "our DFT code", "energy_above_hull_meV_per_atom": 0, "magnetic_order": "antiferromagnetic", "kind_of_order_is_decided_in_this_method": false}, "repeats": [{"of": "a calculation of field gradients", "report": ["Where the record gives no value, any figure that this repeat has for it isn't a value either.", "Electric field gradients at Co, by VASP in r²SCAN+rVV10, for the crystal at rest. Vzz is the tensor's principal value of largest size, in 10²¹ V/m², and η its asymmetry. C_Q is the size of eQVzz/h, for ⁵⁹Co, which has spin 7/2 and Q = +420 mb. Every atom is held where it was in our DFT code's calculation of the field gradients.", "Co: Vzz = +3.10 along a and η = 0.87, so ⁵⁹Co has C_Q = 31.4 MHz and its highest NQR line at 6.19 MHz.", "Vzz at other sites: Cs +6.55 (with η = 0.94, so of unsure sign), Am +14.0 (with η = 0.84, so of unsure sign), S1 +4.66, S2 +3.61. Vzz at Am is unsure, since the f shell may be partly filled, and this calculation can't be relied on for which of its orbitals are filled.", "Spin–orbit coupling is left out, which can move the gradients at and beside Am.", "In our tests in r²SCAN, gradients of over 10²¹ V/m² differed between the two codes by 2.5% in the median, and by 14% or more at one site in ten.", "The number of sites follows from the structure, which the repeat holds, so it isn't checked."]}], "notes_on_the_results": {"notes": ["In 10²¹ V/m², Vzz comes out as +12.3 (asymmetry 0.26) at Am. That isn't given as a value, since the f shell may be partly filled, and this calculation can't be relied on for which of its orbitals are filled.", "By Löwdin's projections, Co's d orbitals hold 7.51 electrons, and dxy + dx²−y² − (dxz + dyz)/2 − dz² is +0.08, with z along the axis of Vzz. These counts move charge from anions to cations, so they compare only between sites with like neighbours, and to about 0.03 electron. A positive imbalance makes Vzz more positive, but uneven p orbitals, which aren't counted, often outweigh it.", "At Cs, S1 and S2, a coarser mesh of k-points may change the gradient by up to a quarter, or by 0.04 × 10²¹ V/m² where it is small.", "Where the asymmetry is near 1, Vzz's sign and axis say little.", "The remaining notes are on the crystal's structure and ground state.", "The magnetic order is undecided, since the lowest states are too close to rank with confidence.", "Spin–orbit coupling takes the ground state's density of states at the Fermi level from 0.39 to 0.49 per eV per atom."]}, "run_times": {"this_property": ["Our DFT code, r²SCAN+rVV10 single point with electric field gradients, 2 runs (24 atoms, spin-polarised): 3.8 min (168 k-points) and 5.3 min (288 k-points) on 16 vCPUs (Intel Xeon).", "Our DFT code, r²SCAN+rVV10 single point (24 atoms, 144 k-points, spin-polarised): 84 s on 16 vCPUs (AMD EPYC).", "Together these used 2.8 vCPU-hours."]}}